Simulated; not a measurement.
{"formula": "Hg2PdNpO6", "space_group": "C2/m", "property": "refractive index and optical absorption", "method": {"name": "r²SCAN by independent particles, moved to HSE06's gap, without excitons, local fields, phonons or spin–orbit coupling", "program": "dft", "known_error": "We have no test on magnets, and in our tests on 54 other crystals with direct gaps over 1.2 eV, it missed the refractive index measured below the gap by 3% on average."}, "notes": ["Spin–orbit coupling, which is left out, splits a partly filled f shell, and may change the gap and this spectrum markedly.", "The onsets share the error of HSE06's gap. We have no test on such magnets, and in our tests on four magnetic dioxides of actinides HSE06 missed the measured gap by 0.3 eV on average.", "The remaining notes are on the crystal's structure and ground state.", "A partly filled 5f shell has several states in r²SCAN, and a calculation can end in one that is up to 0.1 eV per atom above the lowest, with another gap and another ranking of the magnetic orders.", "The ground state's moments on neptunium are the spins alone, without the orbital moments that spin–orbit coupling brings. The real moments on neptunium, and their order, may be quite different, or they may vanish.", "r²SCAN puts the filled 5f levels of neptunium too high and the empty ones too low, so the real gap may be much wider than r²SCAN's, as it was by 1.5 to 2 eV in our tests of three dioxides.", "r²SCAN can choose the wrong magnetic order, or give one to a crystal that really has none."], "caution": "Some of these results are doubtful; see the notes after them.", "values": {"refractive_index_at_long_wavelengths": 2.53, "electronic_permittivity": 6.39, "refractive_index_at_589_nm": 2.7, "refractive_index_at_589_nm_by_polarisation": {"at 13° from a": 2.54, "along b": 2.68, "at 35° from c": 2.87}, "birefringence_at_long_wavelengths": 0.319, "birefringence_at_589_nm": 0.333, "abbe_number": null, "onset_of_direct_absorption_at_1_per_μm_eV": 2.88, "onset_above_band_gap_eV": 0.4, "onset_of_direct_absorption_at_10_per_μm_eV": 3.34, "direct_absorption_at_589_nm_per_μm": 0, "efficiency_of_an_ideal_solar_cell_0.5_μm_thick_by_direct_absorption_percent": 7.2}, "structure": {"cell": {"a": 10.749, "b": 5.693, "c": 4.881, "beta": 111.67}, "sites": [["Hg", "4i", 0.2156, 0, 0.7029], ["Pd", "2a", 0, 0, 0], ["Np", "2d", 0, 0.5, 0.5], ["O", "4i", 0.3342, 0, 0.1645], ["O", "8j", 0.0898, 0.2341, 0.315]], "relaxed_in": "r²SCAN", "starting_structure": "a calculated one from the Alexandria database"}, "ground_state": {"method": "r²SCAN", "program": "dft", "energy_above_hull_meV_per_atom": 32, "magnetic_order": "antiferromagnetic", "kind_of_order_is_decided_in_this_method": false}, "notes_on_the_results": {"notes": ["Every transition is moved up by 1.35 eV, which makes the least direct gap 2.48 eV, as in HSE06. That is also its band gap, to within 0.02 eV.", "The transition across r²SCAN's least direct gap is forbidden or nearly so: its Kane energy 2|p|²/m is under 0.01 eV. The first transition at that point whose mean Kane energy is 1 eV or more lies 1.96 eV higher.", "Direct absorption that is under 1 per μm, but can still matter in a thick piece, begins at the least direct gap of 2.48 eV.", "Some polarisation reaches 1 per μm at 2.75 eV, and at 2.96 eV all of them do, a spread of 0.21 eV. The first polarisation lies at 15° from c and the last at 43° from a, 84° apart.", "Up to 9 eV, the mean ε₂, smoothed by 0.1 eV, has peaks of 7.0 at 4.9 eV and 7.5 at 6.4 eV.", "The mean index rises by 0.1801 from 656 to 486 nm, for an Abbe number of 9.5, which doesn't count, since the crystal absorbs at or near those wavelengths.", "Sunlight (AM1.5G) offers 6.5 mA/cm² above the band gap of 2.47 eV, of which a film 500 nm thick on a mirror, with no reflection at its front, absorbs 3.6. With only the radiative loss of a perfect absorber with that gap, a film's efficiency would be 7.2%. That is as uncertain as the absorption near the edge.", "The shift exceeds the gap that it corrects, so the strength of the absorption near the edge is uncertain. Where that absorption is strong, the index is uncertain too, even at long wavelengths. In a magnet one shift for all transitions is crude, and those within an ion's own shell, which colour many such crystals, are missing. With Np, spin–orbit coupling could lower the edge by anything from almost nothing to about 1.2 eV, and no value from this spectrum is corrected for that. If p, d or f levels of Hg and Np form a band edge, spin–orbit coupling mixes them, which can brighten a weak or forbidden transition, though not one that parity forbids, and can shrink the spread between polarisations. r²SCAN misplaces the f levels of Np, so the transitions from or to them are unreliable.", "The remaining notes are on the crystal's structure and ground state.", "The magnetic order is undecided, since the lowest states are too close to rank with confidence.", "The gap depends on the order: in r²SCAN and on the same k-points, another state, with a net moment of 1.0 μB per formula unit, has a gap that is 0.09 eV narrower."]}, "run_times": {"this_property": ["HSE06 single point with band energies, 2 runs (20 atoms, 30 k-points, bands at 7 k-points, spin-polarised): 5.4 to 11 min each on 16 vCPUs.", "PBEsol+U single point, 2 runs (20 atoms, 12 k-points, spin-polarised): 49 to 54 s each on 4 vCPUs (Intel Xeon).", "PBEsol+U search for the lowest filling of the orbitals (20 atoms, 12 k-points, spin-polarised, light settings): 2.7 min on 4 vCPUs (Intel Xeon).", "r²SCAN single point with independent-particle optics, 2 runs (20 atoms, 168 k-points, spin-polarised): 62 s (1 k-point for the optics, 60 empty bands) and 42 min (94 empty bands, k·p interpolation between the k-points) on 16 vCPUs.", "Together these used 16 vCPU-hours."]}}